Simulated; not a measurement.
{"material": "amorphous Al₂Mg₂O₅ on monolayer MoSe₂", "family": "amorphous insulators on monolayer channels", "design": {"channel": "MoSe2", "host": "Mg", "guest": "Al", "share": 0.5, "nitrogen": 0}, "what": "one periodic stack of amorphous Al₂Mg₂O₅ and monolayer MoSe₂, with two interfaces", "formula": "Al34Mg34Mo12H8O89Se24", "method": "A stack is periodic, with one perfect trigonal prismatic sheet of 12 formula units between the two faces of a film of the insulator. The film was melted and quenched alone by the learned potential PET-MAD, with every mass set to 25 u, and four hydrogens on each face, which extra anions balance (two H₂O in an oxide). Restraints kept it within 21 Å, the anions apart, and each hydrogen on an anion near its face. That potential, with D3's dispersion, laid the sheet on the film and set the stack's height. Then r²SCAN+rVV10 relaxed its atoms for up to about eight steps at Γ, and r²SCAN at one other k-point lined up the sheet and the film's middle by the potentials at their atoms. The insulator's edges are medians over 6 cells of the glass alone, which PET-MAD quenched and r²SCAN relaxed. They are from PBE0 with 1/ε∞ of exact exchange, in one snapshot of PET-MAD's zero-point and 300 K vibrations. The sheet is cut from the 2H crystal, as r²SCAN+rVV10 relaxes that. Its edges are the free sheet's in HSE06, each moved as spin–orbit coupling moves r²SCAN's. The code is our DFT code, but for the crystal, the spin–orbit shifts and the glass's ε∞, which are VASP's.", "check_against_measurements": {"summary": "This method failed its check, against 20 barriers for holes by photoemission on MoS₂ and WS₂ of one or more layers. A change of insulator was 1.31 eV off (root mean square), where 0.5 was allowed and predicting no change gives 1.28. The values were 1.0 eV off, and the worst, one each of TiO₂ and ZnO, 2.5 eV. Three changes of channel on silica were 0.95 eV off, against 0.57. Six conduction edges by internal photoemission were from 0.4 eV too low to 1.4 eV too high. These figures are from before hydrogen was tethered to the anions in the melt. The channel's gap, which the barrier for electrons subtracts, is unchecked, as are the density, the permittivity and the bonds.", "properties": {}}, "caveats": ["The barriers rest on the dipoles of the film's faces, which the potential and the assumed amount of hydrogen set, and the standard errors leave that out. The potential feels no long-range field, and nothing keeps a film unpolarised. So a stack's barriers are for the film's middle, between faces whose own can differ by 2 eV. An insulator that is grown on a sheet may meet it quite differently, and its screening of the sheet's gap isn't included.", "A stack has a gap if r²SCAN gives it over 0.3 eV at its one k-point. The others are averaged in, and the mean is unsound if they are the majority.", "By our own rule, a cell is partly crystallised if its cations' strongest Bragg peak is over half a perfect crystal's. Glassy ones have 0.15 to 0.4 of it, and some lie between.", "The hybrid's gaps of these glasses can miss those of real films by about 2 eV either way. Silica's is 9.9 eV against a measured 8.9 (Afanas'ev and Stesmans, 2000).", "The quick quench leaves defects in some films, such as molecules of water, or silicon with under four anions."], "this_stack": {"electron_barrier_ev": 2.31, "hole_barrier_ev": 2.484, "r2scan_gap_at_one_k_point_ev": 1.932}, "mean_of_all_stacks": {"electron_barrier_ev": 2.383, "hole_barrier_ev": 2.412, "percent_with_a_gap": 100.0}, "partly_crystallised": false, "strongest_bragg_peak_of_the_cations": 0.193, "closest_pair_across_without_hydrogen": {"atoms": "Se–O", "angstrom": 2.89}, "hydrogens_on_no_anion": 0, "oxygens_with_two_or_more_hydrogens": 0, "quench_ps": 13.8, "structure_from_learned_potential": {"lattice_angstrom": [[11.46, 0.0, 0.0], [-5.73, 9.924, 0.0], [0.0, 0.0, 27.091]], "sites_fractional": [["Mo", 0.1669, 0.6538, 0.064], ["Se", 0.8352, 0.32, 0.0034], ["Se", 0.8326, 0.3196, 0.125], ["Mo", 0.3331, 0.987, 0.0632], ["Se", 0.0007, 0.6527, 0.0025], ["Se", 0.0002, 0.6544, 0.1249], ["Mo", 0.1669, 0.1536, 0.064], ["Se", 0.8333, 0.8202, 0.0022], ["Se", 0.8345, 0.8201, 0.1237], ["Mo", 0.3347, 0.4868, 0.0643], ["Se", 0.0008, 0.1543, 0.0028], ["Se", 0.9993, 0.1524, 0.1249], ["Mo", 0.4998, 0.8203, 0.0632], ["Se", 0.1682, 0.4867, 0.0039], ["Se", 0.1674, 0.4876, 0.1252], ["Mo", 0.4989, 0.3193, 0.0642], ["Se", 0.1669, 0.9879, 0.0022], ["Se", 0.1665, 0.9861, 0.1243], ["Mo", 0.6667, 0.6544, 0.0638], ["Se", 0.3334, 0.3202, 0.003], ["Se", 0.3333, 0.3197, 0.1255], ["Mo", 0.8333, 0.9868, 0.0633], ["Se", 0.4998, 0.6529, 0.0026], ["Se", 0.501, 0.6554, 0.125], ["Mo", 0.6665, 0.1537, 0.0633], ["Se", 0.3326, 0.8197, 0.0023], ["Se", 0.334, 0.8213, 0.1245], ["Mo", 0.8341, 0.4868, 0.0641], ["Se", 0.5, 0.1544, 0.0023], ["Se", 0.4996, 0.1524, 0.1246], ["Mo", 0.0006, 0.8201, 0.063], ["Se", 0.6653, 0.487, 0.004], ["Se", 0.6668, 0.4871, 0.1248], ["Mo", 0.0004, 0.3199, 0.0644], ["Se", 0.6667, 0.987, 0.002], ["Se", 0.6659, 0.9872, 0.1238], ["O", 0.3471, 0.1896, 0.6542], ["O", 0.8075, 0.4626, 0.9092], ["Mg", 0.8296, 0.6241, 0.3093], ["O", 0.5651, 0.3982, 0.4476], ["O", 0.2688, 0.1981, 0.4842], ["O", 0.231, 0.9481, 0.4394], ["Al", 0.9557, 0.5223, 0.8727], ["Mg", 0.6769, 0.6122, 0.6258], ["O", 0.7617, 0.1869, 0.5031], ["O", 0.2177, 0.3471, 0.8655], ["Al", 0.3906, 0.9566, 0.4572], ["Mg", 0.2926, 0.7951, 0.7663], ["Al", 0.0305, 0.7964, 0.8087], ["O", 0.1555, 0.655, 0.7242], ["O", 0.0382, 0.9581, 0.821], ["Mg", 0.5266, 0.3286, 0.6287], ["Al", 0.9463, 0.0844, 0.429], ["O", 0.043, 0.7119, 0.6511], ["O", 0.1836, 0.0482, 0.3021], ["O", 0.2034, 0.0698, 0.7337], ["O", 0.8831, 0.3912, 0.8302], ["Mg", 0.5978, 0.8315, 0.4406], ["O", 0.9354, 0.0147, 0.3098], ["O", 0.4817, 0.8408, 0.7582], ["Al", 0.8403, 0.8079, 0.7183], ["Mg", 0.5795, 0.12, 0.5323], ["Mg", 0.9744, 0.8185, 0.612], ["O", 0.491, 0.631, 0.8061], ["O", 0.8239, 0.7517, 0.6591], ["O", 0.9779, 0.5943, 0.286], ["O", 0.9302, 0.9853, 0.7377], ["Al", 0.4882, 0.8702, 0.6941], ["O", 0.0428, 0.4961, 0.3736], ["Al", 0.9096, 0.343, 0.5168], ["Al", 0.9726, 0.0482, 0.5975], ["Al", 0.2619, 0.1532, 0.5944], ["O", 0.7524, 0.1495, 0.3054], ["Mg", 0.3313, 0.4591, 0.809], ["O", 0.865, 0.4757, 0.7232], ["O", 0.6233, 0.0173, 0.5804], ["O", 0.2595, 0.0056, 0.5796], ["Mg", 0.1465, 0.2609, 0.511], ["O", 0.739, 0.5989, 0.5554], ["Mg", 0.0263, 0.5971, 0.5926], ["Al", 0.0566, 0.3521, 0.3739], ["Al", 0.2376, 0.1116, 0.4295], ["O", 0.935, 0.402, 0.4569], ["Mg", 0.3341, 0.5471, 0.4446], ["O", 0.4665, 0.8846, 0.4226], ["O", 0.8663, 0.9043, 0.565], ["Mg", 0.3931, 0.8265, 0.3553], ["O", 0.6575, 0.1367, 0.8761], ["O", 0.0435, 0.7631, 0.5506], ["O", 0.3988, 0.3232, 0.5734], ["Mg", 0.7116, 0.7463, 0.5309], ["Al", 0.5283, 0.2478, 0.4154], ["O", 0.6486, 0.9942, 0.6837], ["Al", 0.7329, 0.4464, 0.5662], ["Al", 0.0746, 0.0909, 0.7008], ["Mg", 0.3547, 0.0751, 0.3222], ["O", 0.992, 0.8296, 0.3667], ["O", 0.7404, 0.9315, 0.8139], ["O", 0.2213, 0.4095, 0.3985], ["O", 0.4264, 0.4642, 0.3183], ["Mg", 0.7838, 0.019, 0.345], ["O", 0.3579, 0.925, 0.6919], ["Al", 0.3396, 0.0723, 0.6991], ["O", 0.2751, 0.4758, 0.6087], ["Mg", 0.7884, 0.2408, 0.4293], ["O", 0.477, 0.0016, 0.3275], ["O", 0.8861, 0.4731, 0.5447], ["O", 0.0137, 0.6787, 0.4414], ["Mg", 0.6845, 0.3133, 0.8682], ["Al", 0.6111, 0.1637, 0.3234], ["Al", 0.9181, 0.0106, 0.8032], ["Mg", 0.4545, 0.281, 0.5072], ["O", 0.6765, 0.7455, 0.7391], ["O", 0.9145, 0.1969, 0.3915], ["O", 0.4861, 0.1773, 0.7326], ["Al", 0.4134, 0.5913, 0.6465], ["O", 0.1232, 0.3356, 0.3157], ["O", 0.6587, 0.2426, 0.3837], ["Al", 0.7914, 0.3707, 0.7765], ["O", 0.8894, 0.1366, 0.6129], ["Mg", 0.1182, 0.1652, 0.3286], ["O", 0.0477, 0.0017, 0.6454], ["O", 0.9995, 0.6766, 0.851], ["Mg", 0.7831, 0.0285, 0.5282], ["Mg", 0.518, 0.3898, 0.2853], ["O", 0.1541, 0.4398, 0.7897], ["Mg", 0.7606, 0.1147, 0.8237], ["Al", 0.3915, 0.4715, 0.5663], ["O", 0.1303, 0.1845, 0.5788], ["O", 0.9611, 0.1229, 0.4903], ["O", 0.2276, 0.7072, 0.5803], ["Mg", 0.8298, 0.7918, 0.4001], ["O", 0.3233, 0.4703, 0.5099], ["O", 0.6242, 0.8471, 0.5106], ["O", 0.5252, 0.6351, 0.5867], ["O", 0.2068, 0.8826, 0.7967], ["Mg", 0.491, 0.8307, 0.5621], ["O", 0.8981, 0.7954, 0.2717], ["O", 0.6744, 0.8305, 0.316], ["O", 0.1261, 0.2611, 0.6893], ["O", 0.3718, 0.1779, 0.3858], ["Al", 0.2149, 0.0404, 0.799], ["O", 0.3218, 0.6369, 0.3299], ["O", 0.0565, 0.3702, 0.5452], ["Mg", 0.1533, 0.4736, 0.7211], ["Mg", 0.2123, 0.5516, 0.5357], ["O", 0.4231, 0.753, 0.647], ["O", 0.7904, 0.9386, 0.412], ["O", 0.4135, 0.3774, 0.761], ["O", 0.764, 0.6918, 0.4639], ["Al", 0.0677, 0.3415, 0.8393], ["Al", 0.0226, 0.9161, 0.3102], ["Al", 0.9995, 0.65, 0.7118], ["Al", 0.4767, 0.2757, 0.7826], ["Mg", 0.5631, 0.6477, 0.3387], ["Al", 0.2246, 0.8534, 0.5519], ["O", 0.5093, 0.4897, 0.6629], ["O", 0.9558, 0.1684, 0.8278], ["Al", 0.8345, 0.399, 0.6624], ["Mg", 0.1383, 0.6255, 0.3223], ["O", 0.0639, 0.4559, 0.8896], ["O", 0.999, 0.4459, 0.6436], ["O", 0.5943, 0.2885, 0.5572], ["O", 0.7174, 0.2307, 0.6558], ["O", 0.5261, 0.2345, 0.2944], ["Al", 0.062, 0.5558, 0.4353], ["Mg", 0.5214, 0.5639, 0.7386], ["Mg", 0.0742, 0.3252, 0.6169], ["Al", 0.6295, 0.5647, 0.4272], ["Al", 0.7255, 0.0917, 0.6312], ["O", 0.0918, 0.0979, 0.401], ["O", 0.382, 0.9071, 0.5199], ["O", 0.2113, 0.6095, 0.4676], ["Mg", 0.2358, 0.7449, 0.6545], ["O", 0.9454, 0.7444, 0.75], ["O", 0.7717, 0.9316, 0.2167], ["Al", 0.2862, 0.47, 0.3363], ["O", 0.355, 0.1692, 0.8248], ["Mg", 0.325, 0.3484, 0.695], ["Al", 0.5975, 0.793, 0.7861], ["Al", 0.1131, 0.8125, 0.4011], ["O", 0.2093, 0.7946, 0.3568], ["O", 0.7341, 0.4585, 0.6321], ["Mg", 0.9039, 0.6644, 0.5005], ["Al", 0.8017, 0.8779, 0.2718], ["O", 0.7089, 0.6112, 0.3675], ["Mg", 0.6265, 0.1354, 0.7164], ["O", 0.3446, 0.5377, 0.7066], ["O", 0.7525, 0.2071, 0.7657], ["O", 0.6769, 0.5422, 0.2624], ["O", 0.493, 0.1372, 0.4678], ["O", 0.5218, 0.6371, 0.4174], ["O", 0.6451, 0.3639, 0.8038], ["H", 0.7039, 0.5722, 0.2292], ["H", 0.8489, 0.9843, 0.1963], ["H", 0.985, 0.62, 0.2519], ["H", 0.8287, 0.2173, 0.2877], ["H", 0.7935, 0.5123, 0.9348], ["H", 0.222, 0.271, 0.8779], ["H", 0.6221, 0.0797, 0.9045], ["H", 0.1244, 0.4762, 0.9172]]}, "structure_after_r2scan": {"lattice_angstrom": [[11.46, 0.0, 0.0], [-5.73, 9.924, 0.0], [0.0, 0.0, 27.091]], "sites_fractional": [["Mo", 0.1713, 0.6649, 0.0686], ["Se", 0.8394, 0.3309, 0.0074], ["Se", 0.8368, 0.3303, 0.13], ["Mo", 0.3377, 0.9981, 0.068], ["Se", 0.0049, 0.6637, 0.0068], ["Se", 0.0044, 0.665, 0.1298], ["Mo", 0.1708, 0.1645, 0.0687], ["Se", 0.8375, 0.8311, 0.0066], ["Se", 0.8397, 0.832, 0.1293], ["Mo", 0.3391, 0.4982, 0.0691], ["Se", 0.0047, 0.1649, 0.0072], ["Se", 0.0031, 0.1628, 0.1301], ["Mo", 0.5036, 0.831, 0.0681], ["Se", 0.1721, 0.4975, 0.0082], ["Se", 0.1715, 0.4983, 0.1302], ["Mo", 0.5032, 0.3303, 0.0687], ["Se", 0.1712, 0.9988, 0.0068], ["Se", 0.1707, 0.9969, 0.1296], ["Mo", 0.6716, 0.6662, 0.0686], ["Se", 0.3373, 0.3312, 0.0074], ["Se", 0.3376, 0.3306, 0.1304], ["Mo", 0.8373, 0.9974, 0.0681], ["Se", 0.5043, 0.6643, 0.0071], ["Se", 0.5056, 0.6664, 0.1303], ["Mo", 0.6706, 0.1652, 0.0678], ["Se", 0.3372, 0.831, 0.0069], ["Se", 0.3378, 0.8319, 0.1297], ["Mo", 0.8386, 0.4975, 0.0685], ["Se", 0.5041, 0.1654, 0.0065], ["Se", 0.5042, 0.1639, 0.1298], ["Mo", 0.0045, 0.8308, 0.0677], ["Se", 0.6702, 0.4984, 0.0083], ["Se", 0.6714, 0.4982, 0.1295], ["Mo", 0.0043, 0.3304, 0.0691], ["Se", 0.6703, 0.9976, 0.0065], ["Se", 0.6698, 0.9989, 0.1285], ["O", 0.3459, 0.1878, 0.6536], ["O", 0.8095, 0.4619, 0.9111], ["Mg", 0.8317, 0.6238, 0.3074], ["O", 0.5648, 0.3949, 0.4456], ["O", 0.2682, 0.1966, 0.4822], ["O", 0.2285, 0.945, 0.4373], ["Al", 0.9551, 0.5195, 0.8721], ["Mg", 0.6772, 0.6111, 0.6245], ["O", 0.761, 0.1847, 0.502], ["O", 0.223, 0.3465, 0.866], ["Al", 0.3877, 0.9531, 0.4562], ["Mg", 0.2927, 0.7955, 0.7645], ["Al", 0.0294, 0.7935, 0.8086], ["O", 0.1536, 0.6513, 0.724], ["O", 0.0363, 0.9548, 0.8212], ["Mg", 0.5268, 0.3259, 0.6275], ["Al", 0.9456, 0.082, 0.427], ["O", 0.0429, 0.7097, 0.6504], ["O", 0.1831, 0.0441, 0.2991], ["O", 0.202, 0.0669, 0.7334], ["O", 0.8767, 0.3886, 0.8304], ["Mg", 0.5966, 0.8291, 0.4397], ["O", 0.934, 0.0119, 0.3072], ["O", 0.4818, 0.8379, 0.7577], ["Al", 0.8413, 0.8063, 0.7176], ["Mg", 0.5788, 0.1175, 0.5312], ["Mg", 0.9746, 0.8169, 0.6112], ["O", 0.4937, 0.6295, 0.8065], ["O", 0.824, 0.7493, 0.6585], ["O", 0.9799, 0.593, 0.2828], ["O", 0.9295, 0.9835, 0.7376], ["Al", 0.4886, 0.8669, 0.6935], ["O", 0.0415, 0.4932, 0.371], ["Al", 0.9093, 0.3411, 0.5151], ["Al", 0.9714, 0.0463, 0.5972], ["Al", 0.2614, 0.1513, 0.5937], ["O", 0.7521, 0.1465, 0.3014], ["Mg", 0.3338, 0.4587, 0.808], ["O", 0.8624, 0.4729, 0.7223], ["O", 0.6222, 0.015, 0.5796], ["O", 0.2579, 0.0025, 0.5797], ["Mg", 0.1448, 0.2569, 0.5098], ["O", 0.738, 0.5968, 0.554], ["Mg", 0.0244, 0.5946, 0.5915], ["Al", 0.0551, 0.349, 0.372], ["Al", 0.2364, 0.1089, 0.4277], ["O", 0.9345, 0.3982, 0.4548], ["Mg", 0.3323, 0.5424, 0.4429], ["O", 0.4648, 0.8818, 0.4217], ["O", 0.8656, 0.9028, 0.5643], ["Mg", 0.3919, 0.8226, 0.3545], ["O", 0.6598, 0.1387, 0.8763], ["O", 0.0425, 0.7605, 0.5495], ["O", 0.3973, 0.3207, 0.5723], ["Mg", 0.713, 0.7453, 0.5292], ["Al", 0.5269, 0.2436, 0.4137], ["O", 0.6486, 0.9915, 0.6828], ["Al", 0.7327, 0.4446, 0.5644], ["Al", 0.0737, 0.0895, 0.7006], ["Mg", 0.3531, 0.0673, 0.3201], ["O", 0.9887, 0.824, 0.3634], ["O", 0.7401, 0.9302, 0.8143], ["O", 0.2195, 0.4055, 0.3965], ["O", 0.4248, 0.4602, 0.317], ["Mg", 0.7816, 0.0158, 0.3431], ["O", 0.3571, 0.922, 0.692], ["Al", 0.3377, 0.0695, 0.6982], ["O", 0.2744, 0.4708, 0.6091], ["Mg", 0.7864, 0.2364, 0.4282], ["O", 0.4786, 0.9955, 0.3252], ["O", 0.8857, 0.4713, 0.5424], ["O", 0.0121, 0.6757, 0.4388], ["Mg", 0.6861, 0.3152, 0.8677], ["Al", 0.6103, 0.1586, 0.3213], ["Al", 0.917, 0.0078, 0.8031], ["Mg", 0.4533, 0.2788, 0.5058], ["O", 0.678, 0.7446, 0.7389], ["O", 0.9129, 0.1936, 0.3893], ["O", 0.4835, 0.174, 0.7323], ["Al", 0.4135, 0.589, 0.6461], ["O", 0.1214, 0.3326, 0.3135], ["O", 0.657, 0.2375, 0.3818], ["Al", 0.788, 0.3684, 0.7758], ["O", 0.8883, 0.1356, 0.6117], ["Mg", 0.1186, 0.1622, 0.3261], ["O", 0.0457, 0.0, 0.6454], ["O", 0.9981, 0.6751, 0.852], ["Mg", 0.7836, 0.0266, 0.5272], ["Mg", 0.5219, 0.3867, 0.2879], ["O", 0.1553, 0.4363, 0.7899], ["Mg", 0.7618, 0.115, 0.8234], ["Al", 0.3902, 0.4696, 0.5656], ["O", 0.1291, 0.1813, 0.5779], ["O", 0.9601, 0.1199, 0.4883], ["O", 0.2259, 0.7035, 0.5791], ["Mg", 0.827, 0.7889, 0.3973], ["O", 0.3238, 0.4701, 0.509], ["O", 0.6244, 0.8453, 0.5095], ["O", 0.5233, 0.6335, 0.5862], ["O", 0.2057, 0.8797, 0.7968], ["Mg", 0.493, 0.8274, 0.562], ["O", 0.8967, 0.7929, 0.2685], ["O", 0.6747, 0.8251, 0.3157], ["O", 0.1257, 0.2598, 0.6897], ["O", 0.3705, 0.1734, 0.3838], ["Al", 0.2131, 0.0371, 0.7987], ["O", 0.3221, 0.6335, 0.3282], ["O", 0.0565, 0.3685, 0.5434], ["Mg", 0.154, 0.4695, 0.7211], ["Mg", 0.2113, 0.5508, 0.5332], ["O", 0.4213, 0.75, 0.6464], ["O", 0.7889, 0.9362, 0.4104], ["O", 0.4123, 0.375, 0.7603], ["O", 0.7637, 0.6896, 0.4617], ["Al", 0.0724, 0.3376, 0.8397], ["Al", 0.0219, 0.913, 0.3071], ["Al", 0.9984, 0.647, 0.711], ["Al", 0.4739, 0.2724, 0.7821], ["Mg", 0.5581, 0.644, 0.3383], ["Al", 0.2235, 0.8511, 0.5514], ["O", 0.5103, 0.4881, 0.6622], ["O", 0.957, 0.1662, 0.8283], ["Al", 0.8333, 0.3964, 0.6613], ["Mg", 0.1387, 0.6236, 0.3199], ["O", 0.0626, 0.4511, 0.8888], ["O", 0.9974, 0.4436, 0.6422], ["O", 0.5935, 0.2865, 0.5559], ["O", 0.7147, 0.2282, 0.6552], ["O", 0.5234, 0.2269, 0.2921], ["Al", 0.0598, 0.5525, 0.4328], ["Mg", 0.5236, 0.5622, 0.7379], ["Mg", 0.0733, 0.3243, 0.6155], ["Al", 0.6292, 0.5614, 0.4254], ["Al", 0.7244, 0.0902, 0.6304], ["O", 0.0902, 0.0936, 0.3988], ["O", 0.3796, 0.9045, 0.5189], ["O", 0.2094, 0.6059, 0.4649], ["Mg", 0.2347, 0.7404, 0.6535], ["O", 0.9453, 0.7419, 0.7496], ["O", 0.7656, 0.9285, 0.216], ["Al", 0.2841, 0.4657, 0.3343], ["O", 0.3525, 0.1672, 0.8249], ["Mg", 0.3249, 0.3469, 0.6937], ["Al", 0.5986, 0.7913, 0.7857], ["Al", 0.1112, 0.8099, 0.3986], ["O", 0.2087, 0.7931, 0.3543], ["O", 0.7352, 0.4574, 0.6305], ["Mg", 0.9045, 0.6628, 0.4987], ["Al", 0.7995, 0.8736, 0.2705], ["O", 0.7061, 0.6059, 0.3652], ["Mg", 0.6243, 0.1315, 0.7159], ["O", 0.3458, 0.5366, 0.7065], ["O", 0.7498, 0.2048, 0.7655], ["O", 0.6787, 0.5332, 0.2613], ["O", 0.4913, 0.1339, 0.4663], ["O", 0.5212, 0.6341, 0.416], ["O", 0.6421, 0.3623, 0.8034], ["H", 0.7058, 0.5472, 0.2273], ["H", 0.8096, 0.0252, 0.2134], ["H", 0.9866, 0.6194, 0.2487], ["H", 0.8351, 0.2251, 0.2918], ["H", 0.7942, 0.5241, 0.9298], ["H", 0.2302, 0.2698, 0.8759], ["H", 0.6074, 0.0719, 0.9005], ["H", 0.1277, 0.477, 0.9151]]}, "definitions": "The barrier for holes is the channel's valence edge less the insulator's, and that for electrons is the insulator's conduction edge less the channel's. By our own rule, the glass's valence edge passes over one filled level for every 20 anions, which in oxides usually puts it 0.2 to 0.7 eV under the highest, and with nitrogen can put it further. Its conduction edge passes over up to as many empty levels that are spread over fewer than ten atoms.", "run_times": ["r²SCAN and HSE06 on the channel in our DFT code, 2 runs (3 to 12 atoms): 10 to 58 s each on 16 vCPUs (AMD EPYC).", "melt, quench and vibrations of the glass with PET-MAD, 6 runs (126 atoms): 1,269 to 2,663 s each on 4 vCPUs (AMD EPYC, Intel Xeon).", "r²SCAN relaxation of the glass in our DFT code, 6 runs (126 atoms): 90 to 244 s each on 16 vCPUs (AMD EPYC, Intel Xeon).", "levels of the glass in our DFT code, once with HSE06 and twice with dielectric-dependent PBE0, 6 runs (126 atoms): 185 to 324 s each on 16 vCPUs (AMD EPYC).", "melt and quench of the film with PET-MAD, 16 runs (165 atoms): 1,434 to 2,857 s each on 4 vCPUs (AMD EPYC, Intel Xeon).", "relaxation of the sheet on the film with PET-MAD and D3, 16 runs (201 atoms): 438 to 733 s each on 4 vCPUs (AMD EPYC, Intel Xeon).", "r²SCAN+rVV10 relaxation of the stack in our DFT code, 16 runs (201 atoms): 74 to 218 s each on 16 vCPUs (AMD EPYC, Intel Xeon)."]}